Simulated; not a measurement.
{"subject": "A step of wet etching: the Si–O bond of Si(OH)₂–O in the ring Si(OH)₂O(Si(OH)₂O)₃, attacked in water by water, with 3 further water molecules", "context": "The cluster is a free molecule that stands for one site of SiO₂, with no lattice to hold it. The etchant is met in rinses and every aqueous bath. Clusters and etchants are crossed systematically, so this needn't be a workable etch, and one step's rate isn't a film's etch rate.", "cluster_smiles": "O[Si]1(O)O[Si](O)(O)O[Si:1](O)(O)[O:2][Si](O)(O)O1", "etchant_smiles": "[OH2:3]", "numbered_atoms": "1 is the centre, 2 leaves it, and 3 or an atom like it attacks. Protons on N, O, S and halogens are free to move, so the names are of the starting forms.", "total_charge": 0, "method": {"search": "A learned potential (OrbMol-v2), with a correction for the solvent that we fitted to DFT, searched at random for the complexes, intermediates and saddles, with protons passing directly or by way of the other molecules. It kept only paths on which the named etchant breaks the named bond, though a water may bind the centre too, and which leave the cluster's other bonds whole. So an attack by another of the molecules, on another bond or on a capping group may be faster. Most of that search ran on a quicker network that we taught to copy the potential, which then refined the lowest. All structures are closed shells, so no path by way of radicals, or of the solid's own electrons and holes, was searched.", "structures_and_vibrations": "B3LYP-D4 in PySCF, in a C-PCM continuum of water with SMD's radii (but at least 2 Å for metals), then converged the lowest candidates, followed each saddle downhill to both its ends by relaxations in short steps, and gave the vibrations, by differences of its forces. Its basis is def2-SVP on H to F, and def2-TZVP on heavier atoms without the main groups' f functions, with diffuse functions on N, chalcogens and halogens. Every structure, vibration and energy here is from DFT or beyond. ", "energies": "Final energies are single points by PySCF, in the def2-TZVPD basis with density fitting, in SMD's continuum of water at 25 °C, with SMD18's radii for Br and I and at least 2 Å for each metal. Elements past Kr have def2's scalar-relativistic core potentials, and there is no other relativity, no spin–orbit coupling and no counterpoise correction. The second continuum is C-PCM, with 1.2 times the van der Waals radii (1.32 Å for H, and at least 2.4 Å for metals) and no surface tensions. The values in a vacuum are on the same structures. There most ions with two or more negative charges don't bind their last electrons, which only the basis holds in. CCSD(T) is a composite estimate of its basis limit in a vacuum, with ωB97M-V's solvation energy added: Hartree–Fock in quadruple zeta, MP2's correlation extrapolated from triple and quadruple zeta (both by PySCF), and Psi4's DLPNO-CCSD(T) less its local MP2 in triple zeta, with its normal cut-offs, but for a tight one on pairs and looser ones on triples. The bases are jun-cc-pV(n+d)Z for H, B to F and Al to Cl, cc-pwCVnZ for the d block, and aug-cc-pwCVnZ less its highest diffuse shell for the heavier p block, with core potentials from Cu on. The d block's outer cores and the heavier p block's d shells are correlated, and other cores are frozen. On 14 small reactions of ours, the local approximation was 0.014 eV (0.6% of their mean size) from canonical CCSD(T) on average, and at most 0.04 eV (3%), and bound every complex a little too weakly.", "charges_and_bond_orders": "Charges, Wiberg's bond orders (both in intrinsic atomic orbitals) and frontier levels are ωB97M-V's in SMD. Atoms are numbered by their lines in that point's own structure, and angles are in degrees.", "free_energies": "A free energy adds to each method's energy the zero-point and thermal terms of a rigid rotor and harmonic oscillator, with Grimme's free-rotor entropy for soft modes, at 1 mol/L. Each state is the lowest arrangement that was found for it, with no symmetry number or entropy of conformers, so values are for one bond. Changes of conformer and of hydrogen bonds, the moves of protons away from an intermediate's centre or within the reactants' and products' complexes, and a metal's uptake of water are all taken to be fast.", "barriers_and_rates": "The barrier is the largest rise in free energy along the path, from the separate reactants, their complex, or any intermediate that is reached before that rise's top. B3LYP-D4, with estimated thermal terms, judges which minima off the path are so reached. But where such a minimum seemed deep enough to raise the barrier, and its way in lay within about 30 kJ/mol of that top, ωB97M-V at 25 °C settles it for all methods. Every method's barrier is along the path that is lowest by ωB97M-V, which needn't be its own lowest. Rates are Eyring's, with no tunnelling or recrossing. The continuum is that of pure water at 25 °C at every temperature, which is a rough stand-in for a hot or concentrated bath, and its own entropy is counted in the energy. Bringing molecules together costs a gas's entropy here, so a barrier from the separate reactants probably grows too fast with temperature, by roughly 15 kJ/mol in 100 K, and these rates give no reliable activation energy."}, "known_errors": "These calculations missed their check against measurements, in every method. On 31 measured rates of molecules in water, ωB97M-V's barriers are 13 kJ/mol (17%) off on average, which is over a hundredfold in rate. It orders 49 of 53 clearly different pairs of molecules' rates rightly, but its differences are about as far off as the measured ones are large. Against 19 etch rates of Si, Ge and their compounds, each taken as one site's barrier, it's 27 kJ/mol (30%) off, and orders only 16 of 21 clear pairs rightly, so it doesn't predict selectivities. Its 22 activation energies are 30 kJ/mol (51%) too low on average. No molecule tested an oxidation, fluoride's attack on Si, or any bond of Si or Ge but Si–O, and nothing tested HfO₂, ZrO₂, a low-k film or any III–V compound but AlN. For Si–O bonds, ωB97M-V's barriers are 13 kJ/mol (19%) too high on average for four methylsiloxanes with H₃O⁺ and OH⁻, but 30 (30%) too low against six etch rates of silica. In our own tests, three new searches in place of the one, with an earlier and less thorough way of following them up, moved 102 barriers by 4 kJ/mol (6%) on average, 13 of them by over 10, and by at most 26. Converging and vibrating the structures again in a triple-zeta basis on every atom moved 21 smaller cases' barriers by 1.2 kJ/mol (1.4%) on average, and by at most 4. The forces leave out the grid's response. Adding it, on a finer grid, moved 34 structures' free energies by 0.3 kJ/mol on average (0.4% of a typical barrier), and by at most 3.", "separate_reactants": {"about": "The zero of every level is the cluster alone at 1 mol/L, and the etchant together with its waters at 13.8 mol/L, which is pure water's 55.3 shared among such clusters, each in the continuum.", "cluster": {"centre": "Si9", "centre's_charge": 1.97, "centre's_neighbours": [{"atoms": "Si9–O12", "group": "O(Si), which leaves", "length_ang": 1.638, "bond_order": 0.69, "charge": -1.02, "hydrogen_bonds_accepted": 0}, {"atoms": "Si9–O8", "group": "O(Si)", "length_ang": 1.635, "bond_order": 0.7, "charge": -1.02, "hydrogen_bonds_accepted": 0, "angle_from_the_leaving_atom": 107}, {"atoms": "Si9–O10", "group": "OH", "length_ang": 1.62, "bond_order": 0.79, "charge": -0.9, "hydrogen_bonds_accepted": 0, "angle_from_the_leaving_atom": 112}, {"atoms": "Si9–O11", "group": "OH", "length_ang": 1.625, "bond_order": 0.77, "charge": -0.91, "hydrogen_bonds_accepted": 0, "angle_from_the_leaving_atom": 111}], "highest_filled_eV": -11.429, "lowest_empty_eV": 0.392}, "etchant_with_its_waters": {"molecules": "4 H₂O", "highest_filled_eV": -11.552}}, "mechanism": "associative: the centre takes a new group, and the bond breaks afterwards", "lowest_path_found": [{"point": "the reactants' complex", "molecules": "Si₄H₈O₁₂ + 4 H₂O", "free_energy_at_25_C_kJ_per_mol": {"ωB97M-V": -7.9, "PBE0-D3(BJ)": -16.6, "r²SCAN-D4": -17.7, "LC-ωPBE-D3(BJ)": -9.6, "ωB97M-V in C-PCM": -8.2}, "energy_without_thermal_terms_by_ωB97M-V_kJ_per_mol": -64.0, "centre": "Si9", "centre's_charge": 1.96, "centre's_neighbours": [{"atoms": "Si9–O12", "group": "O(Si), which leaves", "length_ang": 1.625, "bond_order": 0.72, "charge": -1.02, "hydrogen_bonds_accepted": 0}, {"atoms": "Si9–O8", "group": "O(Si)", "length_ang": 1.629, "bond_order": 0.7, "charge": -1.02, "hydrogen_bonds_accepted": 0, "angle_from_the_leaving_atom": 109}, {"atoms": "Si9–O10", "group": "OH", "length_ang": 1.623, "bond_order": 0.77, "charge": -0.91, "hydrogen_bonds_accepted": 1, "angle_from_the_leaving_atom": 108}, {"atoms": "Si9–O11", "group": "OH", "length_ang": 1.63, "bond_order": 0.77, "charge": -0.91, "hydrogen_bonds_accepted": 0, "angle_from_the_leaving_atom": 110}]}, {"point": "saddle 1", "what": "Between the two ends of its descents, Si9–O20 forms.", "unstable_mode_per_cm": "135i", "that_mode_mostly_changes": ["Si9–O20"], "free_energy_at_25_C_kJ_per_mol": {"ωB97M-V": 40.4, "PBE0-D3(BJ)": 42.4, "r²SCAN-D4": 37.7, "LC-ωPBE-D3(BJ)": 44.3, "ωB97M-V in C-PCM": 42.5}, "energy_without_thermal_terms_by_ωB97M-V_kJ_per_mol": -19.4, "centre": "Si9", "centre's_charge": 1.92, "centre's_neighbours": [{"atoms": "Si9–O12", "group": "O(Si), which leaves", "length_ang": 1.683, "bond_order": 0.64, "charge": -1.02, "hydrogen_bonds_accepted": 0}, {"atoms": "Si9–O8", "group": "O(Si)", "length_ang": 1.629, "bond_order": 0.7, "charge": -1.01, "hydrogen_bonds_accepted": 0, "angle_from_the_leaving_atom": 102}, {"atoms": "Si9–O10", "group": "OH", "length_ang": 1.642, "bond_order": 0.76, "charge": -0.9, "hydrogen_bonds_accepted": 0, "angle_from_the_leaving_atom": 100}, {"atoms": "Si9–O11", "group": "OH", "length_ang": 1.659, "bond_order": 0.7, "charge": -0.87, "hydrogen_bonds_accepted": 1, "angle_from_the_leaving_atom": 100}, {"atoms": "Si9–O20", "group": "OH₂", "length_ang": 2.304, "bond_order": 0.2, "charge": -0.74, "hydrogen_bonds_accepted": 0, "angle_from_the_leaving_atom": 176}]}, {"point": "intermediate 1", "what": "an adduct", "molecules": "Si₄H₁₀O₁₃ + 3 H₂O", "free_energy_at_25_C_kJ_per_mol": {"ωB97M-V": 35.9, "PBE0-D3(BJ)": 36.3, "r²SCAN-D4": 31.4, "LC-ωPBE-D3(BJ)": 36.6, "ωB97M-V in C-PCM": 38.7}, "energy_without_thermal_terms_by_ωB97M-V_kJ_per_mol": -25.4, "centre": "Si9", "centre's_charge": 1.89, "centre's_neighbours": [{"atoms": "Si9–O12", "group": "O(Si), which leaves", "length_ang": 1.736, "bond_order": 0.58, "charge": -1.03, "hydrogen_bonds_accepted": 0}, {"atoms": "Si9–O8", "group": "O(Si)", "length_ang": 1.653, "bond_order": 0.65, "charge": -1.02, "hydrogen_bonds_accepted": 0, "angle_from_the_leaving_atom": 96}, {"atoms": "Si9–O10", "group": "OH", "length_ang": 1.662, "bond_order": 0.73, "charge": -0.91, "hydrogen_bonds_accepted": 0, "angle_from_the_leaving_atom": 94}, {"atoms": "Si9–O11", "group": "OH", "length_ang": 1.683, "bond_order": 0.68, "charge": -0.88, "hydrogen_bonds_accepted": 1, "angle_from_the_leaving_atom": 94}, {"atoms": "Si9–O20", "group": "OH₂", "length_ang": 1.91, "bond_order": 0.39, "charge": -0.71, "hydrogen_bonds_accepted": 0, "angle_from_the_leaving_atom": 178}], "imaginary_modes_counted_as_real_per_cm": ["48i"]}, {"point": "saddle 2", "what": "Between the two ends of its descents, H36 moves from O20 to O17.", "unstable_mode_per_cm": "309i", "that_mode_mostly_changes": ["O17–H36", "O20–H36"], "free_energy_at_25_C_kJ_per_mol": {"ωB97M-V": 70.2, "PBE0-D3(BJ)": 62.7, "r²SCAN-D4": 55.3, "LC-ωPBE-D3(BJ)": 67.1, "ωB97M-V in C-PCM": 73.8}, "energy_without_thermal_terms_by_ωB97M-V_kJ_per_mol": 6.4, "note": "By ωB97M-V, with the thermal terms, it lies under a neighbouring minimum, and so is no barrier from that side.", "centre": "Si9", "centre's_charge": 1.9, "centre's_neighbours": [{"atoms": "Si9–O12", "group": "O(Si), which leaves", "length_ang": 1.734, "bond_order": 0.56, "charge": -1.03, "hydrogen_bonds_accepted": 0}, {"atoms": "Si9–O8", "group": "O(Si)", "length_ang": 1.669, "bond_order": 0.64, "charge": -1.02, "hydrogen_bonds_accepted": 0, "angle_from_the_leaving_atom": 95}, {"atoms": "Si9–O10", "group": "OH", "length_ang": 1.752, "bond_order": 0.58, "charge": -0.9, "hydrogen_bonds_accepted": 1, "angle_from_the_leaving_atom": 167}, {"atoms": "Si9–O11", "group": "OH", "length_ang": 1.678, "bond_order": 0.72, "charge": -0.91, "hydrogen_bonds_accepted": 0, "angle_from_the_leaving_atom": 91}, {"atoms": "Si9–O20", "group": "OH₂", "length_ang": 1.765, "bond_order": 0.53, "charge": -0.74, "hydrogen_bonds_accepted": 0, "angle_from_the_leaving_atom": 86}], "other_changing_bonds": [{"atoms": "O17–H36", "length_ang": 1.267, "bond_order": 0.37}, {"atoms": "O20–H36", "length_ang": 1.153, "bond_order": 0.47}]}, {"point": "intermediate 2", "what": "an adduct", "molecules": "Si₄H₉O₁₃⁻ + H₃O⁺ + 2 H₂O", "free_energy_at_25_C_kJ_per_mol": {"ωB97M-V": 71.6, "PBE0-D3(BJ)": 63.8, "r²SCAN-D4": 57.0, "LC-ωPBE-D3(BJ)": 69.1, "ωB97M-V in C-PCM": 76.8}, "energy_without_thermal_terms_by_ωB97M-V_kJ_per_mol": 1.6, "centre": "Si9", "centre's_charge": 1.88, "centre's_neighbours": [{"atoms": "Si9–O12", "group": "O(Si), which leaves", "length_ang": 1.759, "bond_order": 0.53, "charge": -1.03, "hydrogen_bonds_accepted": 0}, {"atoms": "Si9–O8", "group": "O(Si)", "length_ang": 1.679, "bond_order": 0.63, "charge": -1.02, "hydrogen_bonds_accepted": 0, "angle_from_the_leaving_atom": 93}, {"atoms": "Si9–O10", "group": "OH", "length_ang": 1.716, "bond_order": 0.61, "charge": -0.83, "hydrogen_bonds_accepted": 1, "angle_from_the_leaving_atom": 87}, {"atoms": "Si9–O11", "group": "OH", "length_ang": 1.68, "bond_order": 0.71, "charge": -0.92, "hydrogen_bonds_accepted": 0, "angle_from_the_leaving_atom": 91}, {"atoms": "Si9–O20", "group": "OH", "length_ang": 1.77, "bond_order": 0.56, "charge": -0.9, "hydrogen_bonds_accepted": 1, "angle_from_the_leaving_atom": 172}]}, {"point": "saddle 3", "what": "Between the two ends of its descents, H30 moves from O17 to O12.", "unstable_mode_per_cm": "407i", "that_mode_mostly_changes": ["O12–H30", "O17–H30"], "free_energy_at_25_C_kJ_per_mol": {"ωB97M-V": 74.0, "PBE0-D3(BJ)": 70.3, "r²SCAN-D4": 61.7, "LC-ωPBE-D3(BJ)": 71.2, "ωB97M-V in C-PCM": 81.9}, "energy_without_thermal_terms_by_ωB97M-V_kJ_per_mol": 17.3, "centre": "Si9", "centre's_charge": 1.87, "centre's_neighbours": [{"atoms": "Si9–O12", "group": "O(Si), which leaves", "length_ang": 1.865, "bond_order": 0.43, "charge": -0.93, "hydrogen_bonds_accepted": 1}, {"atoms": "Si9–O8", "group": "O(Si)", "length_ang": 1.676, "bond_order": 0.63, "charge": -1.02, "hydrogen_bonds_accepted": 0, "angle_from_the_leaving_atom": 87}, {"atoms": "Si9–O10", "group": "OH", "length_ang": 1.749, "bond_order": 0.6, "charge": -0.91, "hydrogen_bonds_accepted": 1, "angle_from_the_leaving_atom": 177}, {"atoms": "Si9–O11", "group": "OH", "length_ang": 1.679, "bond_order": 0.69, "charge": -0.87, "hydrogen_bonds_accepted": 1, "angle_from_the_leaving_atom": 87}, {"atoms": "Si9–O20", "group": "OH", "length_ang": 1.683, "bond_order": 0.68, "charge": -0.87, "hydrogen_bonds_accepted": 1, "angle_from_the_leaving_atom": 85}], "other_changing_bonds": [{"atoms": "O12–H30", "length_ang": 1.258, "bond_order": 0.36}, {"atoms": "O17–H30", "length_ang": 1.162, "bond_order": 0.47}]}, {"point": "intermediate 3", "what": "an adduct", "molecules": "Si₄H₁₀O₁₃ + 3 H₂O", "free_energy_at_25_C_kJ_per_mol": {"ωB97M-V": 62.2, "PBE0-D3(BJ)": 64.5, "r²SCAN-D4": 58.2, "LC-ωPBE-D3(BJ)": 63.0, "ωB97M-V in C-PCM": 66.7}, "energy_without_thermal_terms_by_ωB97M-V_kJ_per_mol": 5.3, "centre": "Si9", "centre's_charge": 1.89, "centre's_neighbours": [{"atoms": "Si9–O12", "group": "OH(Si), which leaves", "length_ang": 2.031, "bond_order": 0.3, "charge": -0.85, "hydrogen_bonds_accepted": 0}, {"atoms": "Si9–O8", "group": "O(Si)", "length_ang": 1.648, "bond_order": 0.66, "charge": -1.02, "hydrogen_bonds_accepted": 0, "angle_from_the_leaving_atom": 83}, {"atoms": "Si9–O10", "group": "OH", "length_ang": 1.713, "bond_order": 0.64, "charge": -0.91, "hydrogen_bonds_accepted": 1, "angle_from_the_leaving_atom": 176}, {"atoms": "Si9–O11", "group": "OH", "length_ang": 1.665, "bond_order": 0.71, "charge": -0.88, "hydrogen_bonds_accepted": 1, "angle_from_the_leaving_atom": 84}, {"atoms": "Si9–O20", "group": "OH", "length_ang": 1.669, "bond_order": 0.7, "charge": -0.87, "hydrogen_bonds_accepted": 1, "angle_from_the_leaving_atom": 82}], "imaginary_modes_counted_as_real_per_cm": ["87i"]}, {"point": "saddle 4", "what": "Between the two ends of its descents, Si9–O12 breaks.", "unstable_mode_per_cm": "87i", "that_mode_mostly_changes": ["Si9–O12"], "free_energy_at_25_C_kJ_per_mol": {"ωB97M-V": 57.9, "PBE0-D3(BJ)": 61.7, "r²SCAN-D4": 55.3, "LC-ωPBE-D3(BJ)": 60.5, "ωB97M-V in C-PCM": 62.8}, "energy_without_thermal_terms_by_ωB97M-V_kJ_per_mol": 5.5, "note": "By ωB97M-V, with the thermal terms, it lies under a neighbouring minimum, and so is no barrier from that side.", "centre": "Si9", "centre's_charge": 1.91, "centre's_neighbours": [{"atoms": "Si9–O12", "group": "OH(Si), which leaves", "length_ang": 2.198, "bond_order": 0.23, "charge": -0.86, "hydrogen_bonds_accepted": 0}, {"atoms": "Si9–O8", "group": "O(Si)", "length_ang": 1.638, "bond_order": 0.68, "charge": -1.02, "hydrogen_bonds_accepted": 0, "angle_from_the_leaving_atom": 81}, {"atoms": "Si9–O10", "group": "OH", "length_ang": 1.692, "bond_order": 0.67, "charge": -0.91, "hydrogen_bonds_accepted": 1, "angle_from_the_leaving_atom": 176}, {"atoms": "Si9–O11", "group": "OH", "length_ang": 1.656, "bond_order": 0.72, "charge": -0.87, "hydrogen_bonds_accepted": 1, "angle_from_the_leaving_atom": 81}, {"atoms": "Si9–O20", "group": "OH", "length_ang": 1.659, "bond_order": 0.71, "charge": -0.87, "hydrogen_bonds_accepted": 1, "angle_from_the_leaving_atom": 79}], "other_imaginary_modes_counted_as_real_per_cm": ["7i"]}, {"point": "the products' complex", "molecules": "Si₄H₁₀O₁₃ + 3 H₂O", "free_energy_at_25_C_kJ_per_mol": {"ωB97M-V": 7.2, "PBE0-D3(BJ)": -0.6, "r²SCAN-D4": -2.8, "LC-ωPBE-D3(BJ)": 6.3, "ωB97M-V in C-PCM": 8.2}, "energy_without_thermal_terms_by_ωB97M-V_kJ_per_mol": -49.2, "centre": "Si9", "centre's_charge": 1.95, "centre's_neighbours": [{"atoms": "Si9–O12", "group": "OH(Si), which leaves", "length_ang": 5.677, "bond_order": 0, "charge": -0.91, "hydrogen_bonds_accepted": 0}, {"atoms": "Si9–O8", "group": "O(Si)", "length_ang": 1.635, "bond_order": 0.69, "charge": -1.02, "hydrogen_bonds_accepted": 0}, {"atoms": "Si9–O10", "group": "OH", "length_ang": 1.623, "bond_order": 0.78, "charge": -0.93, "hydrogen_bonds_accepted": 0}, {"atoms": "Si9–O11", "group": "OH", "length_ang": 1.636, "bond_order": 0.74, "charge": -0.91, "hydrogen_bonds_accepted": 1}, {"atoms": "Si9–O20", "group": "OH", "length_ang": 1.632, "bond_order": 0.76, "charge": -0.91, "hydrogen_bonds_accepted": 0}]}], "barrier": {"at_25_C_kJ_per_mol": {"ωB97M-V": 81.8, "PBE0-D3(BJ)": 86.9, "r²SCAN-D4": 79.4, "LC-ωPBE-D3(BJ)": 80.8, "ωB97M-V in C-PCM": 90.2}, "range_over_the_methods_kJ_per_mol": 10.8, "that_range_as_percent_of_ωB97M-V's_barrier": 13, "by_ωB97M-V_it_runs": "from the reactants' complex to saddle 3", "its_parts_by_ωB97M-V_kJ_per_mol": {"energy_in_a_vacuum": 118.9, "the_continuum": -37.6, "zero_point_energy": -4.3, "thermal_enthalpy": -5.0, "minus_T_times_entropy": 9.8}, "the_same_rise_by_the_structures'_B3LYP-D4_kJ_per_mol": 104.5}, "rates": [{"celsius": 25, "barrier_by_ωB97M-V_kJ_per_mol": 81.8, "log10_of_the_rate_per_second_in_pure_water": {"ωB97M-V": -1.5, "PBE0-D3(BJ)": -2.4, "r²SCAN-D4": -1.1, "LC-ωPBE-D3(BJ)": -1.4, "ωB97M-V in C-PCM": -3.0}}, {"celsius": 80, "barrier_by_ωB97M-V_kJ_per_mol": 84.9, "log10_of_the_rate_per_second_in_pure_water": {"ωB97M-V": 0.3, "PBE0-D3(BJ)": -0.2, "r²SCAN-D4": 0.9, "LC-ωPBE-D3(BJ)": 0.7, "ωB97M-V in C-PCM": -0.9}}, {"celsius": 160, "barrier_by_ωB97M-V_kJ_per_mol": 100.9, "log10_of_the_rate_per_second_in_pure_water": {"ωB97M-V": 0.8, "PBE0-D3(BJ)": 1.2, "r²SCAN-D4": 2.3, "LC-ωPBE-D3(BJ)": 1.1, "ωB97M-V in C-PCM": -0.2}}], "another_path": {"mechanism": "associative: the centre takes a new group, and the bond breaks afterwards", "points": ["the reactants' complex", "saddle 1", "intermediate 1", "saddle 2", "intermediate 2", {"point": "saddle 5", "what": "Between the two ends of its descents, Si9–O12 breaks and H29 moves from O17 to O12.", "unstable_mode_per_cm": "436i", "that_mode_mostly_changes": ["O12–H29", "O17–H29"], "free_energy_at_25_C_kJ_per_mol": {"ωB97M-V": 74.4, "PBE0-D3(BJ)": 70.1, "r²SCAN-D4": 61.9, "LC-ωPBE-D3(BJ)": 73.9, "ωB97M-V in C-PCM": 76.1}, "energy_without_thermal_terms_by_ωB97M-V_kJ_per_mol": 13.8, "centre": "Si9", "centre's_charge": 1.88, "centre's_neighbours": [{"atoms": "Si9–O12", "group": "O(Si), which leaves", "length_ang": 1.956, "bond_order": 0.38, "charge": -0.95, "hydrogen_bonds_accepted": 1}, {"atoms": "Si9–O8", "group": "O(Si)", "length_ang": 1.656, "bond_order": 0.65, "charge": -1.02, "hydrogen_bonds_accepted": 0, "angle_from_the_leaving_atom": 87}, {"atoms": "Si9–O10", "group": "OH", "length_ang": 1.664, "bond_order": 0.73, "charge": -0.91, "hydrogen_bonds_accepted": 0, "angle_from_the_leaving_atom": 87}, {"atoms": "Si9–O11", "group": "OH", "length_ang": 1.677, "bond_order": 0.68, "charge": -0.89, "hydrogen_bonds_accepted": 1, "angle_from_the_leaving_atom": 85}, {"atoms": "Si9–O20", "group": "OH", "length_ang": 1.732, "bond_order": 0.6, "charge": -0.9, "hydrogen_bonds_accepted": 1, "angle_from_the_leaving_atom": 178}], "other_changing_bonds": [{"atoms": "O12–H29", "length_ang": 1.298, "bond_order": 0.34}, {"atoms": "O17–H29", "length_ang": 1.147, "bond_order": 0.49}]}, "the products' complex"], "barrier_at_25_C_kJ_per_mol": {"ωB97M-V": 82.3, "PBE0-D3(BJ)": 86.8, "r²SCAN-D4": 79.6, "LC-ωPBE-D3(BJ)": 83.6, "ωB97M-V in C-PCM": 85.1}}, "net_reaction": {"about": "That bond's reaction with the neutral reagent, between separate molecules in the continuum with no explicit water, each at 1 mol/L but for water, which is pure. Against eight measured equilibria, ωB97M-V's net reactions are 28 kJ/mol (109%) too favourable for the four in which HF replaces a borate's OH, and 6 (47%) off on average for the rest.", "smiles": "O + O[Si]1(O)O[Si](O)(O)O[Si](O)(O)O[Si](O)(O)O1 >> O[Si](O)(O)O[Si](O)(O)O[Si](O)(O)O[Si](O)(O)O", "free_energy_at_25_C_kJ_per_mol": {"ωB97M-V": 18.2, "PBE0-D3(BJ)": 13.9, "r²SCAN-D4": 12.4, "LC-ωPBE-D3(BJ)": 20.3, "CCSD(T)": 18.5, "ωB97M-V in C-PCM": 16.5}, "energy_without_thermal_terms_by_ωB97M-V_kJ_per_mol": -14.0}, "other_saddles_or_held_points": {"about": "These are the structures' own B3LYP-D4 energies, with no thermal terms, above the reactants' complex. None is on the paths above.", "list": [{"between": ["the products' complex", "intermediate 1"], "is_a_saddle": true, "energy_kJ_per_mol": 115.3, "changing_bonds_ang": ["Si–O 2.32", "O–H 1.06", "O–H 1.44"]}]}, "starts_in_the_search": 10419, "series": ["Rings of O and Si(OH)₂, in which what changes is the ring's size", "Si(OH)₂–O in the ring Si(OH)₂O(Si(OH)₂O)₃ with each etchant"], "structures_ang": {"the separate cluster": ["O -1.624 3.190 -0.318", "Si -1.200 1.639 -0.131", "O -2.558 0.746 0.064", "O -0.313 1.378 1.206", "Si 0.744 0.370 1.949", "O 0.744 0.595 3.554", "O 2.270 0.676 1.484", "O 0.301 -1.152 1.548", "Si -0.327 -2.067 0.347", "O 0.066 -3.630 0.513", "O -1.952 -2.040 0.380", "O 0.244 -1.449 -1.058", "Si 0.665 -0.096 -1.854", "O 2.193 0.225 -1.349", "O 0.527 -0.235 -3.463", "O -0.345 1.110 -1.422", "H -0.971 3.853 -0.590", "H -3.277 0.826 -0.582", "H -0.074 0.477 4.060", "H 2.463 0.553 0.531", "H 0.997 -3.896 0.552", "H -2.369 -1.156 0.315", "H 2.697 0.932 -1.783", "H 1.099 -0.848 -3.950"], "the reactants' complex": ["O 0.309 -2.577 -0.046", "Si 1.190 -1.594 0.902", "O 1.967 -2.551 1.965", "O 0.223 -0.553 1.705", "Si -0.998 0.526 1.661", "O -2.403 -0.209 1.999", "O -0.728 1.738 2.725", "O -1.012 1.253 0.210", "Si -0.468 1.438 -1.315", "O -1.096 0.303 -2.290", "O -0.908 2.897 -1.891", "O 1.150 1.291 -1.330", "Si 2.535 0.741 -0.665", "O 3.105 1.796 0.419", "O 3.705 0.583 -1.786", "O 2.229 -0.723 -0.001", "O -3.325 -0.894 -1.627", "O 1.383 3.351 1.743", "O -2.417 -2.446 0.451", "O 0.313 -2.048 -2.616", "H -1.465 -2.640 0.280", "H 2.429 -2.152 2.717", "H -2.543 -1.074 1.535", "H -0.712 1.552 3.677", "H -1.984 -0.113 -2.050", "H -0.588 3.698 -1.448", "H 2.467 2.364 0.935", "H 3.641 -0.132 -2.437", "H -3.978 -0.286 -1.246", "H -0.138 -1.172 -2.613", "H 0.662 2.854 2.186", "H 1.811 3.860 2.448", "H -3.065 -1.492 -0.884", "H -2.831 -3.290 0.688", "H 0.341 -2.422 -1.042", "H 1.204 -1.876 -2.958"], "saddle 1": ["O 0.257 -0.820 -2.921", "Si -0.922 0.049 -2.227", "O -1.746 0.860 -3.377", "O -0.279 1.052 -1.112", "Si -0.171 1.424 0.476", "O -1.493 2.271 0.932", "O 1.168 2.294 0.757", "O -0.056 0.057 1.332", "Si -0.212 -1.543 1.594", "O -0.410 -2.007 3.156", "O 0.677 -2.503 0.574", "O -1.756 -1.848 0.996", "Si -2.791 -1.253 -0.088", "O -3.915 -2.410 -0.315", "O -3.441 0.176 0.414", "O -2.034 -0.884 -1.481", "O 1.591 4.431 -0.763", "O 2.333 -1.342 -1.281", "O 3.260 0.371 0.748", "O 1.915 -1.291 2.444", "H 1.060 -1.031 -2.373", "H -1.249 1.364 -4.039", "H -2.334 1.786 0.810", "H 1.350 3.106 0.205", "H -1.316 -2.279 3.371", "H 0.128 -3.064 0.002", "H -4.654 -2.244 -0.920", "H -3.992 0.173 1.212", "H 2.232 4.254 -1.470", "H 1.962 5.185 -0.277", "H 2.995 -1.955 -1.637", "H 1.840 -1.850 -0.592", "H 2.651 1.138 0.728", "H 3.041 -0.142 -0.062", "H 2.448 -0.672 1.876", "H 1.862 -0.854 3.308"], "intermediate 1": ["O 0.209 -0.229 -3.269", "Si -0.981 0.646 -2.610", "O -1.729 1.351 -3.877", "O -0.373 1.755 -1.575", "Si -0.263 2.184 -0.002", "O -1.563 3.078 0.420", "O 1.094 3.068 0.232", "O -0.130 0.875 0.913", "Si -0.111 -0.721 1.344", "O -0.466 -1.175 2.902", "O 0.654 -1.785 0.289", "O -1.702 -1.093 0.755", "Si -2.755 -0.564 -0.331", "O -3.888 -1.732 -0.482", "O -3.430 0.888 0.082", "O -2.047 -0.265 -1.772", "O 2.975 -2.498 2.896", "O 2.280 -0.712 -1.613", "O 3.129 1.048 0.382", "O 1.630 -0.368 2.043", "H 1.010 -0.425 -2.711", "H -2.582 1.787 -3.732", "H -2.404 2.584 0.346", "H 1.235 3.884 -0.271", "H -1.375 -1.496 2.994", "H 0.029 -2.308 -0.236", "H -4.636 -1.583 -1.079", "H -3.952 0.926 0.898", "H 2.670 -3.297 2.435", "H 2.814 -2.680 3.835", "H 2.942 -1.334 -1.952", "H 1.782 -1.200 -0.909", "H 2.603 1.866 0.280", "H 2.954 0.528 -0.435", "H 2.138 -1.166 2.367", "H 2.237 0.162 1.440"], "saddle 2": ["O 0.609 -3.264 -0.585", "Si 1.770 -2.164 -0.284", "O 3.227 -2.896 -0.283", "O 1.466 -1.440 1.145", "Si 0.795 -0.150 1.884", "O -0.736 -0.613 2.244", "O 1.662 0.237 3.218", "O 0.831 1.150 0.943", "Si -0.003 2.130 -0.119", "O -0.882 3.011 1.115", "O 0.780 3.544 -0.568", "O 0.552 1.316 -1.545", "Si 1.249 0.151 -2.367", "O 0.142 -0.640 -3.318", "O 2.428 0.821 -3.286", "O 1.872 -1.029 -1.438", "O -2.079 -0.582 -1.653", "O -2.242 1.482 2.858", "O -1.757 -2.305 0.362", "O -1.601 1.522 -0.559", "H -0.299 -3.039 -0.261", "H 3.360 -3.667 0.288", "H -1.357 0.114 2.545", "H 1.786 -0.436 3.904", "H -0.353 3.695 1.548", "H 1.365 3.422 -1.330", "H -0.157 -0.199 -4.128", "H 2.971 0.238 -3.837", "H -1.371 -0.761 -2.317", "H -1.999 -1.281 -0.944", "H -2.129 1.794 3.768", "H -1.758 2.139 2.286", "H -2.485 -2.869 0.663", "H -1.501 -1.735 1.131", "H -2.338 1.778 0.018", "H -1.819 0.528 -1.100"], "intermediate 2": ["O 0.888 -3.183 -0.591", "Si 1.972 -2.046 -0.157", "O 3.450 -2.722 -0.048", "O 1.511 -1.372 1.255", "Si 0.681 -0.132 1.919", "O -0.844 -0.707 2.130", "O 1.377 0.303 3.335", "O 0.716 1.163 0.977", "Si -0.127 2.137 -0.100", "O -1.644 1.573 -0.669", "O 0.614 3.588 -0.507", "O 0.587 1.350 -1.503", "Si 1.394 0.211 -2.245", "O 0.260 -0.593 -3.163", "O 2.616 0.761 -3.188", "O 2.125 -0.874 -1.272", "O -1.988 -0.627 -1.807", "O -1.630 -2.320 0.105", "O -2.482 1.301 2.695", "O -1.032 2.962 1.178", "H -0.058 -2.996 -0.374", "H 3.570 -3.503 0.512", "H -1.527 -0.024 2.402", "H 1.463 -0.361 4.035", "H -2.401 1.860 -0.136", "H 1.224 3.491 -1.252", "H 0.533 -1.362 -3.687", "H 2.425 1.476 -3.813", "H -1.189 -0.720 -2.413", "H -1.896 -1.333 -1.074", "H -2.346 -2.937 0.326", "H -1.454 -1.778 0.919", "H -2.457 1.572 3.625", "H -1.970 2.000 2.196", "H -0.481 3.537 1.726", "H -1.878 0.308 -1.337"], "saddle 3": ["O -0.611 2.267 -2.649", "Si -0.061 0.782 -2.993", "O 0.386 0.712 -4.561", "O -1.214 -0.367 -2.842", "Si -1.593 -1.622 -1.865", "O -1.319 -3.024 -2.654", "O -3.162 -1.599 -1.432", "O -0.667 -1.486 -0.533", "Si -0.808 -0.754 0.968", "O -2.408 -1.431 1.172", "O -0.137 -1.526 2.299", "O 0.877 -0.021 0.653", "Si 1.831 -0.241 -0.665", "O 2.225 -1.816 -0.870", "O 3.226 0.584 -0.458", "O 1.175 0.406 -2.000", "O 1.641 1.544 2.331", "O 1.131 -0.085 4.256", "O -0.250 3.001 -0.122", "O -1.321 0.842 1.116", "H -0.502 2.596 -1.710", "H 0.937 1.423 -4.919", "H -0.539 -3.098 -3.225", "H -3.238 -1.532 -0.447", "H -2.903 -1.154 1.955", "H -0.760 -2.124 2.738", "H 1.492 -2.451 -0.837", "H 3.822 0.321 0.259", "H 1.498 1.016 3.192", "H 1.267 0.822 1.502", "H 0.702 -0.709 3.619", "H 1.052 2.318 2.356", "H -0.775 3.770 0.145", "H -0.632 2.236 0.378", "H -2.274 0.948 1.252", "H 1.913 -0.550 4.592"], "intermediate 3": ["O -1.039 2.187 -2.548", "Si -0.321 0.769 -2.857", "O 0.112 0.693 -4.428", "O -1.326 -0.503 -2.645", "Si -1.563 -1.695 -1.560", "O -0.999 -3.044 -2.282", "O -3.140 -1.831 -1.159", "O -0.716 -1.325 -0.223", "Si -0.959 -0.621 1.248", "O -2.466 -1.393 1.508", "O -0.091 -1.263 2.514", "O 0.794 0.307 0.815", "Si 1.767 0.174 -0.531", "O 2.370 -1.319 -0.642", "O 3.012 1.215 -0.326", "O 0.964 0.580 -1.874", "O 1.410 2.058 2.614", "O -0.719 3.135 -0.087", "O 2.082 -2.750 1.591", "O -1.487 0.958 1.371", "H -0.926 2.576 -1.632", "H 0.579 1.447 -4.818", "H -1.137 -3.899 -1.847", "H -3.279 -1.707 -0.193", "H -2.992 -1.129 2.277", "H -0.617 -1.844 3.086", "H 2.315 -1.899 0.170", "H 2.854 2.163 -0.456", "H 1.037 2.921 2.371", "H 1.065 0.994 1.513", "H 0.211 3.345 0.089", "H 2.367 2.209 2.680", "H 2.842 -2.672 2.189", "H 1.357 -2.247 2.028", "H -2.433 1.053 1.557", "H -0.924 2.357 0.486"], "saddle 4": ["O -1.038 2.195 -2.520", "Si -0.316 0.780 -2.840", "O 0.094 0.708 -4.417", "O -1.318 -0.494 -2.621", "Si -1.554 -1.700 -1.555", "O -0.937 -3.030 -2.268", "O -3.139 -1.878 -1.204", "O -0.754 -1.328 -0.187", "Si -1.048 -0.665 1.282", "O -2.539 -1.424 1.536", "O -0.123 -1.269 2.516", "O 0.852 0.334 0.809", "Si 1.796 0.181 -0.537", "O 2.356 -1.331 -0.666", "O 3.081 1.187 -0.383", "O 0.980 0.593 -1.876", "O 1.448 2.143 2.607", "O -0.700 3.118 -0.049", "O 2.042 -2.771 1.567", "O -1.499 0.928 1.390", "H -0.920 2.577 -1.603", "H 0.572 1.456 -4.807", "H -1.064 -3.891 -1.843", "H -3.332 -1.767 -0.250", "H -3.074 -1.167 2.300", "H -0.613 -1.840 3.128", "H 2.288 -1.911 0.143", "H 2.943 2.137 -0.511", "H 0.996 2.974 2.389", "H 1.108 1.027 1.491", "H 0.233 3.322 0.118", "H 2.392 2.369 2.614", "H 2.802 -2.703 2.165", "H 1.324 -2.259 2.002", "H -2.442 1.068 1.568", "H -0.899 2.331 0.512"], "the products' complex": ["O 0.166 -3.057 -1.053", "Si 0.604 -1.813 -0.112", "O 2.043 -2.156 0.596", "O 0.879 -0.468 -0.961", "Si 1.127 0.953 -1.674", "O -0.141 1.114 -2.703", "O 2.565 1.020 -2.439", "O 1.170 2.156 -0.595", "Si 0.719 2.757 0.858", "O -0.881 3.004 0.966", "O 1.180 1.690 2.009", "O -2.813 -1.417 2.387", "Si -1.550 -0.549 1.824", "O -0.784 0.149 3.079", "O -2.125 0.611 0.833", "O -0.541 -1.532 1.001", "O -2.532 0.041 -1.683", "O 3.274 0.139 1.596", "O -2.397 -2.762 -1.873", "O 1.364 4.245 1.043", "H -0.765 -3.045 -1.394", "H 2.129 -2.939 1.160", "H -0.215 1.912 -3.248", "H 2.738 0.403 -3.167", "H -1.446 2.192 0.921", "H 1.989 1.117 1.850", "H -0.017 0.724 2.833", "H -2.308 0.385 -0.136", "H -2.647 -2.181 2.959", "H -2.492 -0.935 -1.795", "H 2.932 -0.712 1.243", "H 3.848 0.489 0.897", "H -2.619 -3.114 -2.751", "H -1.738 0.392 -2.140", "H 2.319 4.363 0.938", "H -3.034 -3.175 -1.268"], "saddle 5": ["O -1.011 -2.973 -1.018", "Si 0.177 -2.428 -0.018", "O 1.175 -3.621 0.466", "O 1.135 -1.361 -0.775", "Si 1.299 0.070 -1.547", "O 0.167 0.153 -2.746", "O 2.806 0.200 -2.124", "O 0.931 1.302 -0.588", "Si 0.619 1.876 0.934", "O -0.347 3.219 1.118", "O 1.016 0.907 2.243", "O -1.033 0.831 0.874", "Si -1.455 -0.463 1.782", "O -3.049 -0.781 1.642", "O -1.206 -0.234 3.377", "O -0.606 -1.759 1.230", "O -2.068 0.852 -1.340", "O 4.109 2.029 -0.681", "O -3.323 -1.444 -1.045", "O 2.087 2.795 0.936", "H -0.768 -3.443 -1.831", "H 0.802 -4.387 0.928", "H 0.093 -0.553 -3.405", "H 3.383 0.857 -1.635", "H -1.288 3.012 1.211", "H 1.898 1.079 2.601", "H -3.352 -1.086 0.758", "H -0.345 0.201 3.530", "H -1.592 0.885 -0.297", "H -2.646 0.027 -1.352", "H 3.412 2.334 -0.038", "H 4.820 1.664 -0.133", "H -2.608 -2.111 -1.170", "H -1.339 0.667 -1.989", "H 2.195 3.434 1.654", "H -4.089 -1.750 -1.553"]}, "run_times": ["search by a learned potential (OrbMol-v2) plus a model of solvation (36 atoms): 875 s on 32 vCPUs (AMD EPYC).", "convergence of saddles, with the descents to their ends, by B3LYP-D4 in C-PCM water, in PySCF, 7 runs (36 atoms): 809 to 2,100 s each on 16 vCPUs (AMD EPYC, Intel Xeon).", "relaxation of the lowest candidates by B3LYP-D4 in C-PCM water, in PySCF, 8 runs (24 to 36 atoms): 337 to 1,157 s each on 16 vCPUs (AMD EPYC).", "vibrations by B3LYP-D4 in C-PCM water, in PySCF, 22 runs (24 to 36 atoms): 601 to 1,572 s each on 32 vCPUs (AMD EPYC, Intel Xeon).", "def2-TZVPD single points in PySCF, in four functionals in SMD water, and in ωB97M-V also in C-PCM and a vacuum, 13 runs (36 atoms): 741 to 1,548 s each on 16 vCPUs (AMD EPYC, Intel Xeon).", "search by a learned potential (OrbMol-v2) plus a model of solvation, 3 runs (12 to 27 atoms): 287 to 492 s each on 16 vCPUs (AMD EPYC, Intel Xeon).", "relaxation of the lowest candidates by B3LYP-D4 in C-PCM water, in PySCF, 2 runs (3 to 12 atoms): 17 to 133 s each on 4 vCPUs (AMD EPYC).", "vibrations by B3LYP-D4 in C-PCM water, in PySCF, 2 runs (3 to 12 atoms): 7 to 235 s each on 4 vCPUs (AMD EPYC, Intel Xeon).", "search by a learned potential (OrbMol-v2) plus a model of solvation (3 atoms): 10 s on 4 vCPUs (AMD EPYC).", "def2-TZVPD single points in PySCF, in four functionals in SMD water, and in ωB97M-V also in C-PCM and a vacuum, 2 runs (24 to 27 atoms): 772 to 920 s each on 8 vCPUs (AMD EPYC).", "def2-TZVPD single points in PySCF, in four functionals in SMD water, and in ωB97M-V also in C-PCM and a vacuum, 2 runs (3 to 12 atoms): 18 to 81 s each on 4 vCPUs (AMD EPYC)."]}